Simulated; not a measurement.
{"material": "amorphous Si₆₃Al₁₆B₁₄Zr₇ oxide", "family": "silicate glasses and oxynitrides", "design": {"base": "Si", "second": "B", "second_percent": 14, "third": "Al", "third_percent": 16, "fourth": "Zr", "fourth_percent": 7, "nitrogen": 0}, "nominal_atomic_percent": {"Al": 5.61, "B": 4.91, "O": 64.91, "Si": 22.11, "Zr": 2.46}, "method": "One cell of this glass, which learned potentials quenched from the melt and DFT then relaxed. One cell's values scatter about the glass's. Springs kept the hot anions from pairing. So fast a quench leaves more disorder than a real glass has, and the composition may really crystallise or unmix. VASP then calculated the cells in r²SCAN+rVV10 at one k-point, without spin. A learned potential proposes how the ions follow a strain or a field, and directions in which it slides are pinned. That can leave one cell's modulus a fifth too high. The moduli are Voigt's averages, an upper bound. Neighbours are counted within 1.32 times the cation's usual distance to its three nearest anions, and their means are over the cations. The mean bond length averages each kind of bond's median. The formation energy is from the elements' crystals and molecules, with no correction. The electrons' responses are plain r²SCAN's. The spectrum is of independent electrons on a finer mesh, with the empty bands raised by HSE06's shift. Tauc's line is fitted where α is 30,000 to 100,000 per cm, and no gap is given where it ends well below the cells' lowest transitions. The index is at 633 nm, from ε∞ in a finite field, with that spectrum's dispersion.", "check_against_measurements": {"summary": "Against measurements on dense films and bulk glasses of oxides and oxynitrides, this method's mean error, and its root-mean-square error in a change, were: density 1% low and 5% (45 cases); Young's modulus 18% low and 21% (29 cases); index 1% high and 3% (34 cases); dielectric constant κ 3% low and 37% (76 cases); Tauc gap 13% low and 23% (31 cases, and 1 with no value). Over amorphous materials of all sorts, they were 1% high and 2% for 50 bond lengths, and 1% high and 13% for 53 coordination numbers. No formation energy or thermal conductivity was compared.", "properties": {"density": {"bar": "met", "least_change_taken_as_resolved": "12%"}, "Young's modulus": {"bar": "missed, with an error in a change of 21% (23% among films), against a bar of 11% and 64% for predicting no change", "least_change_taken_as_resolved": "26%"}, "refractive index": {"bar": "missed, with an error in a change of 4.1% among films, against a bar of 3.5% and 19% for predicting no change", "least_change_taken_as_resolved": "7%"}, "dielectric constant κ": {"bar": "missed, with an error in a change of 37% (45% among films), against a bar of 15% and 90% for predicting no change", "least_change_taken_as_resolved": "57%"}, "Tauc gap": {"bar": "missed, with an error in a change of 23%, against a bar of 9% and 39% for predicting no change", "least_change_taken_as_resolved": "26%"}, "mean bond length": {"bar": "missed, with an error in a change of 2.7% among films, against a bar of 2% and 22% for predicting no change", "least_change_taken_as_resolved": "4%"}, "mean coordination number": {"bar": "missed, with an error in a change of 13% (15% among films), against a bar of 10% and 69% for predicting no change", "least_change_taken_as_resolved": "17%"}}}, "atoms_in_the_cell": {"Al": 5, "B": 5, "O": 65, "Si": 22, "Zr": 3}, "density_g_per_cm3": 2.633, "youngs_modulus_gpa": 73.899, "mean_coordination": 3.914, "mean_bond_length_angstrom": 1.647, "formation_energy_ev_per_atom": -2.994, "static_dielectric_constant": 5.153, "refractive_index": 1.568, "tauc_gap_ev": 6.743, "bulk_modulus_gpa": 49.634, "shear_modulus_gpa": 29.516, "electronic_dielectric_constant": 2.423, "hse06_gap_between_levels_at_gamma_ev": 5.648, "failures": [], "structure_from_the_learned_potential": {"cubic_cell_side_angstrom": 11.04, "positions_angstrom": {"Al": [[1.751, 9.306, 4.398], [5.043, 2.646, 9.636], [3.497, 3.328, 6.761], [7.381, 8.507, 10.087], [0.853, 3.096, 5.152]], "B": [[2.719, 10.072, 8.613], [0.959, 6.289, 7.93], [9.501, 1.642, 6.143], [3.641, 5.705, 3.248], [0.436, 10.836, 8.877]], "O": [[8.927, 8.524, 9.314], [1.244, 5.333, 8.853], [10.407, 5.719, 10.699], [0.362, 4.011, 3.666], [6.984, 9.979, 10.929], [3.975, 6.953, 2.806], [9.854, 3.147, 10.092], [6.683, 4.909, 4.185], [7.697, 6.531, 2.474], [7.566, 7.126, 5.072], [1.828, 6.255, 6.864], [7.604, 7.133, 0.019], [3.809, 3.155, 8.493], [2.566, 8.986, 9.427], [5.94, 2.999, 1.91], [4.34, 3.629, 10.982], [3.934, 1.765, 5.738], [7.828, 0.635, 9.116], [1.612, 1.782, 4.226], [0.017, 6.188, 2.109], [2.727, 8.068, 5.281], [10.255, 2.466, 5.35], [3.931, 4.562, 2.543], [7.632, 1.495, 0.477], [3.689, 6.628, 9.778], [6.407, 2.532, 5.061], [1.851, 3.534, 6.42], [9.109, 8.441, 6.758], [5.545, 10.982, 4.888], [10.921, 1.89, 1.064], [1.79, 0.029, 8.66], [9.355, 5.45, 4.103], [5.917, 8.126, 9.189], [6.14, 1.103, 7.19], [8.226, 4.642, 0.574], [4.781, 4.275, 6.099], [1.395, 2.584, 10.047], [4.86, 9.44, 2.876], [6.703, 3.061, 8.748], [1.412, 7.381, 0.085], [2.237, 9.005, 2.766], [2.998, 5.545, 4.456], [3.769, 10.119, 7.736], [2.8, 10.552, 5.087], [6.462, 9.033, 6.318], [1.751, 4.892, 0.601], [3.758, 8.456, 0.671], [10.995, 7.194, 8.06], [6.501, 0.563, 2.568], [4.419, 7.267, 7.282], [10.925, 9.793, 8.209], [3.924, 0.928, 3.187], [5.454, 1.07, 10.152], [5.801, 5.49, 0.987], [7.283, 4.573, 6.682], [9.518, 0.3, 5.982], [0.126, 9.492, 4.863], [8.424, 2.496, 2.744], [10.749, 0.644, 9.676], [8.472, 9.514, 4.529], [5.813, 5.484, 8.755], [8.473, 5.045, 8.995], [10.069, 0.273, 3.391], [8.662, 2.185, 7.107], [0.64, 6.546, 4.588]], "Si": [[7.145, 1.931, 1.943], [2.841, 7.857, 10.526], [7.105, 4.66, 8.276], [10.872, 5.572, 3.581], [7.888, 8.563, 5.723], [6.243, 4.118, 5.505], [5.22, 10.962, 3.248], [9.965, 8.474, 8.138], [5.002, 6.919, 8.762], [4.989, 4.172, 1.371], [2.078, 6.565, 5.332], [7.434, 1.68, 8.005], [7.851, 6.021, 3.967], [3.662, 8.465, 2.28], [10.987, 2.037, 10.488], [6.922, 0.442, 10.485], [2.967, 0.998, 4.511], [9.273, 4.636, 10.365], [9.847, 10.366, 4.683], [5.575, 1.329, 5.714], [0.631, 6.051, 0.609], [7.347, 5.973, 1.005]], "Zr": [[4.48, 8.979, 6.343], [2.423, 4.199, 9.905], [10.327, 2.113, 2.9]]}}, "structure_relaxed_by_dft": {"cubic_cell_side_angstrom": 11.018, "positions_angstrom": {"Al": [[1.743, 9.283, 4.383], [5.038, 2.639, 9.626], [3.49, 3.317, 6.75], [7.355, 8.5, 10.07], [0.848, 3.103, 5.148]], "B": [[2.726, 10.065, 8.587], [0.942, 6.29, 7.938], [9.477, 1.628, 6.13], [3.634, 5.677, 3.252], [0.436, 10.823, 8.843]], "O": [[8.886, 8.565, 9.283], [1.25, 5.323, 8.846], [10.393, 5.698, 10.68], [0.355, 4.017, 3.668], [6.956, 9.949, 10.943], [3.968, 6.923, 2.797], [9.821, 3.14, 10.05], [6.66, 4.892, 4.154], [7.683, 6.543, 2.457], [7.509, 7.109, 5.064], [1.803, 6.285, 6.864], [7.589, 7.096, 10.995], [3.818, 3.146, 8.475], [2.573, 8.971, 9.393], [5.937, 2.982, 1.915], [4.338, 3.619, 10.964], [3.92, 1.758, 5.724], [7.814, 0.616, 9.11], [1.609, 1.802, 4.203], [0.006, 6.187, 2.103], [2.734, 8.059, 5.261], [10.244, 2.448, 5.346], [3.925, 4.529, 2.556], [7.641, 1.484, 0.491], [3.678, 6.606, 9.747], [6.402, 2.505, 5.035], [1.845, 3.535, 6.421], [9.098, 8.402, 6.73], [5.526, 10.942, 4.891], [10.892, 1.894, 1.053], [1.794, 0.044, 8.644], [9.323, 5.455, 4.101], [5.895, 8.119, 9.17], [6.119, 1.109, 7.189], [8.207, 4.626, 0.575], [4.772, 4.253, 6.075], [1.394, 2.587, 10.022], [4.856, 9.401, 2.887], [6.697, 3.056, 8.745], [1.411, 7.372, 0.076], [2.231, 8.976, 2.755], [2.989, 5.532, 4.464], [3.783, 10.119, 7.714], [2.774, 10.541, 5.068], [6.458, 9.034, 6.328], [1.767, 4.89, 0.617], [3.765, 8.434, 0.663], [10.948, 7.179, 8.093], [6.508, 0.549, 2.581], [4.409, 7.253, 7.247], [10.919, 9.775, 8.168], [3.927, 0.92, 3.174], [5.449, 1.071, 10.155], [5.784, 5.479, 0.995], [7.277, 4.544, 6.654], [9.477, 0.286, 5.959], [0.122, 9.459, 4.861], [8.42, 2.501, 2.767], [10.714, 0.649, 9.636], [8.443, 9.481, 4.504], [5.797, 5.472, 8.718], [8.458, 5.046, 8.965], [10.057, 0.262, 3.371], [8.644, 2.17, 7.099], [0.638, 6.544, 4.58]], "Si": [[7.149, 1.922, 1.959], [2.842, 7.846, 10.494], [7.092, 4.649, 8.247], [10.839, 5.574, 3.576], [7.868, 8.541, 5.71], [6.234, 4.094, 5.475], [5.22, 10.925, 3.247], [9.939, 8.472, 8.121], [4.991, 6.908, 8.729], [4.981, 4.152, 1.38], [2.074, 6.562, 5.332], [7.422, 1.669, 8.006], [7.817, 6.017, 3.949], [3.659, 8.433, 2.274], [10.958, 2.037, 10.453], [6.915, 0.433, 10.485], [2.958, 1.006, 4.49], [9.25, 4.628, 10.337], [9.821, 10.332, 4.661], [5.558, 1.319, 5.709], [0.635, 6.043, 0.61], [7.328, 5.966, 0.996]], "Zr": [[4.477, 8.977, 6.313], [2.437, 4.196, 9.892], [10.329, 2.108, 2.901]]}}, "run_times": ["melt and quench on the learned potential PET-MAD-S 1.6, 6 runs (97 to 102 atoms): 7,619 to 7,950 s each on 4 vCPUs (AMD EPYC).", "r²SCAN+rVV10 relaxation in VASP, 6 runs (97 to 102 atoms): 229 to 968 s each on 16 vCPUs (AMD EPYC, Intel Xeon).", "r²SCAN response to a field in VASP, 4 runs (97 to 102 atoms): 811 to 1,867 s each on 16 vCPUs (AMD EPYC, Intel Xeon).", "r²SCAN response to a field in VASP (again, by damped steps, as the Born charges had missed their sum rule), 4 runs (97 to 102 atoms): 2,405 to 2,876 s each on 16 vCPUs (AMD EPYC).", "r²SCAN+rVV10 force constants in VASP, 4 runs (97 to 102 atoms): 433 to 682 s each on 16 vCPUs (AMD EPYC).", "r²SCAN+rVV10 elastic constants in VASP, 6 runs (97 to 102 atoms): 586 to 856 s each on 16 vCPUs (Intel Xeon).", "HSE06 levels in VASP, 4 runs (97 to 102 atoms): 100 to 136 s each on 16 vCPUs (Intel Xeon).", "r²SCAN optical spectrum in VASP, 4 runs (97 to 102 atoms): 393 to 449 s each on 16 vCPUs (AMD EPYC, Intel Xeon)."]}